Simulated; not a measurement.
{"formula": "Ac2NI2Cl", "space_group": "Ibam", "property": "lattice thermal conductivity", "of": {"temperature_K": 300}, "method": {"name": "the phonons' Boltzmann equation with three-phonon, four-phonon and isotope scattering, and wave-like tunnelling between branches, on forces from r²SCAN+rVV10", "program": "The DFT code, phono3py 4.13 and FourPhonon 1.3, with our own scripts for the force constants", "known_error": "In our test of r²SCAN near 300 K on 44 crystals that are bonded in three dimensions, it lay typically 13% above single crystals' measured values and 50% above polycrystals', and one in ten was off by a factor of 2."}, "notes": ["The crystal is taken as perfectly ordered, and any mixing of its elements on one kind of site, as in a solid solution, would usually lower the conductivity, and greatly if their masses differ widely.", "The conductivity is a mean over directions, for the perfect lattice as it is at 0 K, whether or not that survives to this temperature.", "The force constants were fitted to the forces in 118 randomly displaced supercells, with Born charges found by perturbation theory with r²SCAN.", "The strongest bonds set the cubic forces' share, which says little of a loosely held atom.", "The carriers' medians are weighted by the heat that each mode carries, and that of the free path needn't be the product of the other two. These medians follow whichever modes still carry the heat, so more scattering can raise them.", "The carriers' speed along a direction is only its part that way, and the figures that name no direction are of the mean.", "Branches are counted from the lowest at each wavevector.", "The phonons' mesh has 810 wavevectors, and a listed mode's share of the heat is that of all its equivalent wavevectors together. The modes nearest Γ also stand for the longer waves that the mesh misses, so their shares, and those of the lowest frequencies, depend on the mesh.", "Tunnelling between branches is in the conductivity, and is left out of the shares of the heat and of the medians.", "Ac is taken as one isotope, and the defects that radioactive decay leaves in a real crystal, which lower its conductivity, are left out.", "Wavevectors q are in the reciprocal axes of the conventional cell. After ≡ comes the shortest equivalent one.", "The vibrations are calculated without spin–orbit coupling, which can shift them with such heavy atoms.", "The remaining notes are on the crystal's structure and ground state.", "The gap of a halide in r²SCAN+rVV10 is typically 25 to 35% too narrow, by our tests.", "With spin–orbit coupling a gap in r²SCAN+rVV10 is usually too narrow, so it needn't be nearer the real one than the gap without."], "structure": {"cell": {"a": 6.93, "b": 16.162, "c": 6.505}, "sites": [["Ac", "8j", 0.183, 0.0842, 0], ["N", "4a", 0, 0, 0.25], ["I", "8j", 0.2549, 0.8163, 0], ["Cl", "4b", 0.5, 0, 0.25]], "relaxed_in": "r²SCAN+rVV10", "starting_structure": "a calculated one from the Alexandria database"}, "values": {"conductivity_W_per_m_K": 1.5, "conductivity_by_axis_W_per_m_K": {"a": 1.1, "b": 0.68, "c": 2.8}, "isotopically_pure_conductivity_W_per_m_K": 1.6, "conductivity_in_100_nm_grains_W_per_m_K": 1.3, "conductivity_by_axis_within_one_100_nm_grain_W_per_m_K": {"a": 0.87, "b": 0.55, "c": 2.4}, "frequency_below_which_heat_is_carried_in_100_nm_grains_cm-1": {"50%": 53, "90%": 353}, "percent_of_heat_by_the_lowest_three_branches_in_100_nm_grains": 45, "lattice_thermal_diffusivity_mm2_per_s": 1.2, "isochoric_heat_capacity_MJ_per_m3_K": 1.27, "heat_carriers": {"median_free_path_nm": 8.5, "median_speed_km_per_s": 1.6, "median_lifetime_ps": 7.1, "percent_of_heat_capacity_that_carries_half_the_heat": 4.0}, "heat_carriers_along_the_best_direction": {"median_speed_km_per_s": 1.5, "median_lifetime_ps": 6.2, "percent_of_heat_capacity_that_carries_half_the_heat": 3.5}, "heat_carriers_along_the_worst_direction": {"median_speed_km_per_s": 1.0, "median_lifetime_ps": 11, "percent_of_heat_capacity_that_carries_half_the_heat": 0.61}, "frequency_below_which_heat_is_carried_cm-1": {"50%": 42, "90%": 231}, "percent_of_heat_by_frequency_cm-1": {"0 to 50": 56, "50 to 100": 21, "100 to 150": 4, "150 to 200": 5, "200 to 250": 4, "250 to 300": 0, "300 to 350": 1, "350 to 400": 4, "over 400": 5}, "percent_of_heat_by_branch": {"1": 20, "2": 16, "3": 17, "4": 4, "5": 2, "6": 1, "7 to 36": 39}, "modes_that_carry_the_most_heat": [{"branch": 1, "at": "q = (1/9, 0, 0)", "equivalent_wavevectors": 2, "frequency_cm-1": 9, "speed_km_per_s": 1.7, "lifetime_ps": 190, "percent_of_heat": 2.2}, {"branch": 1, "at": "q = (0, 0, 1/9)", "equivalent_wavevectors": 2, "frequency_cm-1": 10, "speed_km_per_s": 1.8, "lifetime_ps": 150, "percent_of_heat": 2.0}, {"branch": 3, "at": "q = (1/9, 1/5, 1/9)", "equivalent_wavevectors": 8, "frequency_cm-1": 28, "speed_km_per_s": 3.1, "lifetime_ps": 15, "percent_of_heat": 1.7}, {"branch": 3, "at": "q = (1/9, 0, 1/9)", "equivalent_wavevectors": 4, "frequency_cm-1": 25, "speed_km_per_s": 3.3, "lifetime_ps": 20, "percent_of_heat": 1.4}, {"branch": 3, "at": "q = (0, 0, 1/9)", "equivalent_wavevectors": 2, "frequency_cm-1": 22, "speed_km_per_s": 3.7, "lifetime_ps": 22, "percent_of_heat": 1.3}, {"branch": 3, "at": "q = (1/9, 0, 0)", "equivalent_wavevectors": 2, "frequency_cm-1": 14, "speed_km_per_s": 2.5, "lifetime_ps": 49, "percent_of_heat": 1.2}, {"branch": 2, "at": "q = (0, 1/5, 1/9)", "equivalent_wavevectors": 4, "frequency_cm-1": 12, "speed_km_per_s": 1.7, "lifetime_ps": 60, "percent_of_heat": 1.1}, {"branch": 3, "at": "q = (0, 1/5, 1/9)", "equivalent_wavevectors": 4, "frequency_cm-1": 25, "speed_km_per_s": 3.5, "lifetime_ps": 14, "percent_of_heat": 1.1}], "heat_capacity_weighted_anharmonic_linewidth_percent_of_frequency": 2.0, "cubic_forces_at_classical_thermal_displacements_percent_of_harmonic": 15, "four_phonon_percent_of_heat_carrying_phonons_scattering": 7, "tunnelling_percent_of_conductivity": 7}, "ground_state": {"method": "r²SCAN+rVV10", "program": "dft", "energy_above_hull_meV_per_atom": 0, "magnetic_order": "none"}, "notes_on_the_results": {"notes": ["The conductivity would be 8% higher without four-phonon scattering, and 1% lower in the relaxation-time approximation.", "Our own correction for the longest sound waves, which phono3py's mesh samples poorly, gives 8% of the conductivity.", "The grains' walls are taken to scatter every phonon. The conductivity in grains includes 0.11 W/(m K) of tunnelling, which was calculated again with the walls' scattering added to the modes' widths. The values by axis within one grain include tunnelling.", "Tunnelling isn't calculated again for the mean values without four-phonon scattering and with one isotope of each element, but is held at 0.11 W/(m K).", "By the fitted force constants, the lowest optical mode at Γ is 52 cm⁻¹, with 63% of its kinetic energy on I and 36% on Ac; and the lowest mode of the waves that double the cell, at the zone-boundary point q = (0, 0, 1) ≡ (0, 1, 0), is 26 cm⁻¹, moving the atoms mostly along a, with 80% of its kinetic energy on Ac and 13% on I. Under 40 cm⁻¹ the fit can be off by tens of cm⁻¹, and can hide a weak instability. A mode can be low because its atoms are heavy, so these shares needn't show which atom is held most loosely.", "A separate calculation of its harmonic spectrum, by frozen waves, found no imaginary mode at its own wavevectors."]}, "run_times": {"this_property": ["Drawing of randomly displaced supercells: 2 s on 4 vCPUs (AMD EPYC).", "r²SCAN+rVV10 single point, 94 runs: from 35 s (48 atoms, 2 k-points) to 5.6 min (60 atoms, 4 k-points) on 16 vCPUs, summing to 3.2 h.", "r²SCAN+rVV10 single point, 28 runs (36 atoms): from 3.8 min to 5.5 min (both of those: 4 k-points) on 4 vCPUs (Intel Xeon), summing to 2.2 h.", "r²SCAN DFPT permittivity and Born charges with their ground state (12 atoms, 32 k-points, 240-point k-mesh for the field's response in a reduced basis): 5.1 min on 16 vCPUs (AMD EPYC).", "phono3py and FourPhonon, phonon Boltzmann transport with three-phonon scattering and randomly sampled four-phonon processes, after a fit of force constants to given forces (12 atoms, 810 three-phonon q-points): 8.0 min on 16 vCPUs (AMD EPYC).", "Together these used 64 vCPU-hours."]}}